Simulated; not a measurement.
{"material": "amorphous SiO₂/largely crystalline HfO₂ with an oxide layer of 50% Be and 50% Tm", "family": "dipole layers between amorphous silica and largely crystalline hafnia", "design": {"dopant": "Be", "codopant": "Tm", "share": 50}, "added_cations_1e14_per_cm2": {"Be": 3.63, "Tm": 3.63}, "method": "Learned potentials made this structure. NEP89 quenched the two films, and PET-MAD relaxed them, and then, with every mass set to 25 u, melted the middle of the stack at 5000 K, held it at 3200 K for 4.5 ps, cooled it to 1400 K in 9 ps and then to 100 K, and relaxed it. r²SCAN in our DFT code at 500 eV (PAW, Γ point, dipole correction) then relaxed it for up to 12 steps, towards 0.12 eV/Å. Atoms tagged 0 stayed where the potentials put them, and those tagged 2 moved as one body. The undoped stacks' and crystalline oxides' values were calculated beforehand in our DFT code, with the same PAW files. A threshold shift is the vacuum step of a blank, which is the same stack with a layer of HfO₂, less this stack's. The learned potential is poor for open 4f shells, so it melted Lu in place of Tm, and only the DFT relaxation tells the two apart. There Tm is trivalent, with its 4f electrons held in the core, so their levels are left out of the gap.", "check_against_measurements": "This method missed its check: for six elements, differences between mean shifts were 0.32 V off, where 0.25 was allowed and predicting no change gives 0.44. That supports a large change's direction, and not its size. The other quantities are unchecked. No measured shift was compared for Be. No measured shift was compared for Tm.", "limits": "There is no silicon channel, gate metal or fixed charge, and the layer was put at the interface by hand. The potentials have no explicit long-range electrostatics. PET-MAD's energies favour large dipoles more than r²SCAN's do, so it probably exaggerates differences between layers. The slab's free faces can set its gap. The melt's height is fixed by an assumed volume for each oxide, which the added thickness mostly repeats.", "note": "This is one small glass. Its step scatters from glass to glass by 0.6 to 1.2 V, depending on the layer, so only the mean of many is a prediction. A state's shares are as our DFT code divides it among the atoms, and another division would give other shares.", "caution": "Some of these results are doubtful; see the notes after them.", "zero_of_the_shifts": "The blank only adds HfO₂ to HfO₂, which should shift nothing, yet its vacuum step lies 0.26 ± 0.05 V from that of the stack with no layer, for an unknown cause. So the zero of these shifts is unsure by about that much, and those from the blank were mostly more negative than the measured ones. This layer's mean shift is negative from the blank and positive from the stack with no layer, so the calculation doesn't show which way it moves a threshold.", "threshold_shift_of_all_cells_V": {"mean": -0.06, "standard_error": 0.083, "cells": 127, "mean_from_the_stack_with_no_layer": 0.203}, "r2SCAN": {"vacuum_step_hafnia_less_silica_eV": -2.116, "slab_gap_eV": 3.815, "highest_filled_state_shares": {"O": 0.93, "Si": 0.07, "Hf": 0.0, "Be": 0.0, "Tm": 0.0}, "lowest_empty_state_shares": {"O": 0.41, "Si": 0.0, "Hf": 0.59, "Be": 0.0, "Tm": 0.0}, "threshold_shift_V": 1.109, "largest_force_left_eV_per_angstrom": 0.199, "dopants": {"Be": {"effective_coordination_number": 3.2, "oxygen_bond_angstrom": 1.557, "share_of_its_oxygens_on_Si": 0.4, "share_of_its_oxygens_on_Hf": 0.5}, "Tm": {"effective_coordination_number": 5.13, "oxygen_bond_angstrom": 2.195, "share_of_its_oxygens_on_Si": 0.4, "share_of_its_oxygens_on_Hf": 0.7}}, "Si_O_Si_bridges": 41, "oxygens_on_one_Si": 13, "O_O_bonds": 0}, "structure_from_the_learned_potentials": {"cell_angstrom": [10.5, 10.5, 28.0], "elements": "O Si O Si O O O O O O Si O Si O O O O Si O Si O O O Si O O Si O O O O Si Si Si O O Si O Si O O O O O O O Si Si Si O Si O Si Si O Si O O O O Si O Si Si O O O O O O Si O O Hf O O Hf Hf Hf Hf O Hf O O Hf O Hf Hf Hf Hf O Hf O O O Hf O O Hf Hf O O O O O O O O O O O Hf Hf O O O O O Hf O Hf Hf O Hf Hf O O O Hf O O O O O O O Hf O O O O O O O Be O O O O Be Tm Tm O O Tm Tm O O Be O O Be", "tags": "011100111010010010100100011001100000111000110001110100000111101111111011211212222112122221111221122112222122121211212221211211122221121111121211111111111111111111", "positions_angstrom": [[3.092, 1.121, 7.515], [0.374, 9.6, 10.21], [5.486, 5.793, 9.54], [6.564, 9.109, 11.163], [2.183, 6.984, 5.724], [3.866, 6.94, 7.765], [1.971, 2.149, 9.62], [10.028, 8.474, 9.39], [3.285, 1.152, 11.737], [9.058, 6.115, 8.433], [4.346, 0.288, 12.722], [5.565, 9.463, 7.357], [1.804, 0.98, 8.481], [7.642, 5.677, 11.3], [3.583, 2.873, 5.701], [0.832, 9.074, 6.362], [0.38, 3.962, 8.143], [8.568, 6.41, 6.923], [1.688, 10.099, 9.348], [7.041, 9.083, 7.918], [3.903, 4.361, 7.998], [7.869, 9.162, 12.068], [1.005, 6.893, 8.036], [4.42, 4.039, 6.484], [9.868, 6.897, 6.033], [5.827, 7.66, 11.386], [7.061, 4.553, 14.646], [9.535, 0.22, 5.354], [8.294, 2.97, 7.984], [0.753, 2.104, 11.931], [5.511, 10.265, 11.675], [8.001, 0.454, 5.887], [0.483, 0.132, 6.089], [3.167, 1.306, 5.91], [6.786, 10.088, 5.149], [8.024, 4.979, 6.3], [3.256, 5.324, 11.664], [7.376, 3.419, 13.55], [8.299, 2.117, 13.864], [7.524, 7.674, 7.165], [7.779, 2.079, 5.708], [0.487, 0.898, 7.536], [6.935, 9.121, 9.542], [9.324, 7.067, 12.918], [7.997, 10.326, 7.416], [5.934, 3.531, 6.691], [3.774, 6.914, 6.12], [9.622, 3.389, 8.763], [2.246, 2.223, 11.205], [0.796, 9.068, 11.635], [7.532, 3.424, 6.632], [2.369, 6.1, 12.771], [3.947, 5.738, 8.871], [5.308, 9.598, 5.76], [4.627, 8.132, 5.408], [0.841, 7.464, 6.512], [4.285, 0.281, 5.342], [7.566, 1.223, 14.995], [4.747, 1.315, 13.917], [9.919, 0.429, 10.34], [9.779, 1.728, 11.26], [4.343, 5.45, 5.656], [10.298, 6.887, 9.154], [6.057, 6.102, 11.05], [9.37, 2.963, 10.287], [10.282, 6.142, 10.585], [2.632, 3.754, 11.764], [2.951, 5.798, 10.138], [8.708, 1.493, 12.436], [1.712, 0.873, 5.278], [9.244, 5.854, 11.832], [9.754, 2.567, 14.54], [3.747, 3.022, 20.844], [6.474, 8.354, 17.687], [2.573, 3.363, 17.045], [8.948, 8.268, 22.799], [1.287, 8.203, 17.241], [10.244, 3.017, 22.427], [2.333, 8.27, 21.326], [4.996, 3.018, 22.428], [6.468, 10.018, 21.036], [6.564, 1.146, 16.711], [5.791, 4.139, 15.605], [8.997, 6.517, 20.841], [9.329, 9.852, 18.668], [8.947, 1.27, 22.798], [10.244, 6.517, 22.426], [10.246, 10.016, 22.428], [7.582, 1.268, 21.323], [1.165, 4.782, 17.397], [2.585, 8.162, 19.073], [3.708, 3.027, 18.615], [8.301, 4.466, 15.81], [8.996, 10.016, 20.841], [3.699, 8.27, 22.802], [6.615, 4.962, 17.374], [10.49, 8.198, 18.993], [3.698, 4.774, 22.803], [2.332, 4.771, 21.327], [3.925, 6.475, 18.666], [4.871, 5.343, 11.979], [0.889, 4.768, 22.849], [3.698, 1.271, 22.801], [8.948, 4.769, 22.799], [1.219, 6.52, 21.038], [1.783, 2.302, 14.398], [8.998, 3.018, 20.84], [6.141, 8.267, 22.847], [0.384, 4.842, 15.255], [6.47, 3.017, 21.038], [7.831, 6.73, 17.186], [4.996, 10.017, 22.428], [1.22, 4.091, 13.592], [7.677, 10.178, 17.559], [6.14, 1.267, 22.849], [7.874, 8.26, 19.214], [1.219, 3.018, 21.039], [1.219, 10.02, 21.039], [7.583, 4.768, 21.323], [7.389, 2.697, 17.73], [2.331, 1.269, 21.327], [9.253, 6.56, 18.75], [2.557, 4.821, 19.159], [7.582, 8.268, 21.324], [3.713, 9.905, 18.548], [5.084, 8.237, 19.064], [4.809, 2.062, 17.18], [3.747, 10.019, 20.843], [4.995, 6.517, 22.427], [6.468, 6.517, 21.036], [3.748, 6.52, 20.843], [7.824, 4.879, 19.1], [5.073, 4.641, 18.627], [0.89, 8.268, 22.851], [9.614, 1.254, 19.006], [2.935, 1.221, 19.184], [9.151, 3.129, 18.685], [10.183, 9.476, 16.845], [10.387, 4.829, 19.008], [0.89, 1.267, 22.851], [2.622, 6.411, 17.036], [6.14, 4.766, 22.849], [5.282, 9.971, 17.165], [2.514, 9.738, 17.04], [0.488, 1.522, 14.589], [3.533, 9.524, 13.344], [5.325, 6.668, 17.067], [10.436, 6.514, 17.063], [1.511, 7.77, 15.105], [8.583, 8.44, 13.154], [3.78, 2.689, 15.234], [3.234, 6.57, 14.832], [7.147, 6.089, 14.287], [10.299, 3.23, 17.067], [9.159, 6.584, 15.126], [1.515, 9.216, 13.522], [3.028, 4.557, 14.578], [0.202, 0.058, 14.515], [9.738, 9.688, 15.36], [8.802, 8.676, 14.708], [9.966, 4.629, 12.625], [9.741, 3.708, 15.685]]}, "structure_after_r2SCAN": {"cell_angstrom": [10.5, 10.5, 28.0], "elements": "O Si O Si O O O O O O Si O Si O O O O Si O Si O O O Si O O Si O O O O Si Si Si O O Si O Si O O O O O O O Si Si Si O Si O Si Si O Si O O O O Si O Si Si O O O O O O Si O O Hf O O Hf Hf Hf Hf O Hf O O Hf O Hf Hf Hf Hf O Hf O O O Hf O O Hf Hf O O O O O O O O O O O Hf Hf O O O O O Hf O Hf Hf O Hf Hf O O O Hf O O O O O O O Hf O O O O O O O Be O O O O Be Tm Tm O O Tm Tm O O Be O O Be", "tags": "011100111010010010100100011001100000111000110001110100000111101111111011211212222112122221111221122112222122121211212221211211122221121111121211111111111111111111", "positions_angstrom": [[3.092, 1.121, 7.515], [0.352, 9.588, 10.095], [5.472, 5.828, 9.514], [6.544, 9.074, 11.159], [2.183, 6.984, 5.724], [3.866, 6.94, 7.765], [2.097, 2.042, 9.702], [9.975, 8.458, 9.328], [3.24, 1.043, 12.037], [9.058, 6.115, 8.433], [4.337, 0.082, 12.895], [5.565, 9.463, 7.357], [1.804, 0.98, 8.481], [7.639, 5.612, 11.13], [3.583, 2.873, 5.701], [0.832, 9.074, 6.362], [0.454, 3.864, 7.936], [8.568, 6.41, 6.923], [1.7, 10.046, 9.276], [7.041, 9.083, 7.918], [3.903, 4.361, 7.998], [7.885, 9.208, 11.979], [1.005, 6.893, 8.036], [4.42, 4.039, 6.484], [9.868, 6.897, 6.033], [5.852, 7.611, 11.422], [6.815, 4.422, 14.25], [9.535, 0.22, 5.354], [8.294, 2.97, 7.984], [0.705, 1.892, 11.863], [5.475, 10.182, 11.791], [8.001, 0.454, 5.887], [0.483, 0.132, 6.089], [3.167, 1.306, 5.91], [6.786, 10.088, 5.149], [8.024, 4.979, 6.3], [3.258, 5.202, 11.616], [7.128, 3.233, 13.213], [8.12, 1.979, 13.543], [7.524, 7.674, 7.165], [7.779, 2.079, 5.708], [0.487, 0.898, 7.536], [6.865, 9.117, 9.538], [9.241, 7.048, 12.75], [7.997, 10.326, 7.416], [5.934, 3.531, 6.691], [3.774, 6.914, 6.12], [9.7, 3.367, 8.626], [2.246, 2.077, 11.306], [0.736, 9.11, 11.553], [7.532, 3.424, 6.632], [2.332, 5.977, 12.689], [3.947, 5.738, 8.871], [5.308, 9.598, 5.76], [4.627, 8.132, 5.408], [0.841, 7.464, 6.512], [4.285, 0.281, 5.342], [7.451, 0.992, 14.619], [4.758, 1.008, 14.225], [9.897, 0.416, 10.098], [9.773, 1.672, 11.067], [4.343, 5.45, 5.656], [10.299, 6.886, 9.124], [6.055, 6.063, 11.021], [9.543, 3.002, 10.176], [10.332, 6.114, 10.532], [2.647, 3.628, 11.797], [2.927, 5.71, 10.116], [8.589, 1.426, 12.113], [1.712, 0.873, 5.278], [9.202, 5.828, 11.685], [9.513, 2.484, 14.261], [3.513, 2.859, 20.537], [6.09, 8.174, 17.27], [2.183, 3.15, 16.848], [8.714, 8.105, 22.491], [0.917, 8.135, 17.065], [10.011, 2.854, 22.119], [2.099, 8.107, 21.018], [4.763, 2.855, 22.121], [6.234, 9.855, 20.729], [6.108, 0.911, 16.105], [5.496, 4.023, 15.164], [8.763, 6.354, 20.533], [8.772, 9.713, 18.332], [8.714, 1.107, 22.491], [10.01, 6.354, 22.119], [10.012, 9.854, 22.12], [7.348, 1.105, 21.016], [0.808, 4.624, 17.158], [2.252, 8.058, 18.827], [3.393, 2.87, 18.365], [8.019, 4.347, 15.438], [8.763, 9.854, 20.534], [3.465, 8.108, 22.494], [6.28, 4.712, 16.977], [10.052, 8.098, 18.718], [3.464, 4.611, 22.495], [2.098, 4.608, 21.02], [3.591, 6.333, 18.369], [4.871, 5.24, 11.912], [0.655, 4.605, 22.541], [3.464, 1.108, 22.494], [8.714, 4.606, 22.492], [0.986, 6.357, 20.73], [1.594, 2.394, 14.192], [8.764, 2.855, 20.533], [5.907, 8.104, 22.539], [0.083, 4.708, 15.137], [6.236, 2.854, 20.73], [7.415, 6.515, 16.872], [4.762, 9.854, 22.12], [1.135, 4.25, 13.501], [7.3, 9.886, 16.929], [5.906, 1.104, 22.542], [7.484, 8.13, 18.851], [0.985, 2.855, 20.732], [0.985, 9.857, 20.731], [7.349, 4.605, 21.016], [6.974, 2.666, 17.142], [2.098, 1.106, 21.02], [8.887, 6.415, 18.434], [2.251, 4.653, 18.901], [7.348, 8.105, 21.016], [3.415, 9.768, 18.26], [4.765, 8.047, 18.707], [4.501, 1.946, 16.948], [3.513, 9.856, 20.536], [4.762, 6.354, 22.119], [6.234, 6.354, 20.729], [3.514, 6.358, 20.535], [7.458, 4.685, 18.773], [4.72, 4.551, 18.213], [0.656, 8.105, 22.543], [8.204, 1.079, 18.886], [2.607, 1.062, 18.905], [8.615, 2.971, 18.353], [9.959, 9.626, 16.714], [9.997, 4.686, 18.693], [0.656, 1.104, 22.543], [2.202, 6.297, 16.898], [5.906, 4.604, 22.541], [4.9, 9.815, 16.823], [2.225, 9.592, 16.77], [0.302, 1.56, 14.276], [3.547, 9.278, 13.454], [4.821, 6.619, 16.538], [10.082, 6.45, 16.804], [1.297, 7.698, 14.96], [8.598, 8.442, 13.021], [3.5, 2.716, 15.119], [3.182, 6.65, 14.886], [6.938, 5.955, 13.887], [9.897, 2.989, 16.848], [8.912, 6.444, 14.86], [1.428, 9.206, 13.464], [2.792, 4.652, 14.691], [0.094, 0.079, 14.358], [9.573, 9.752, 15.191], [8.776, 8.61, 14.568], [9.873, 4.619, 12.529], [9.428, 3.547, 15.433]]}, "notes_on_the_results": {"known_limit": "Where our DFT code holds a lanthanide's 4f shell in the core, it uses pslibrary's PAW files with an added f projector. That projector was set by agreement with VASP, so a repeat in VASP isn't wholly independent. "}, "run_times": ["melt and quench of 2 cells with the learned potential PET-MAD, 64 runs (162 atoms): 2,083 to 5,245 s each on 4 vCPUs (AMD EPYC, Intel Xeon).", "r²SCAN relaxation in our DFT code, 128 runs (162 atoms): 116 to 1,040 s each on 16 vCPUs (AMD EPYC, Intel Xeon).", "HSE06 single point in our DFT code, 4 runs (162 atoms): 441 to 1,067 s each on 16 vCPUs (AMD EPYC, Intel Xeon)."]}